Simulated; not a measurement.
{"formula": "AgHgBr6", "space_group": "P-1", "property": "relaxed structure and formation energy", "method": {"name": "r²SCAN+rVV10", "program": "dft", "known_error": "On layered crystals in our tests, it missed measured formation enthalpies by 0.08 eV per atom and volumes by 1.9% on average. Its competing phases and elements may have used any of our builds. Put on one zero, their energies agreed within 0.13 meV per atom in nine of ten, but about one magnetic run in fifty ended in another state."}, "notes": ["The values with spin–orbit coupling rest on a further run, with no atom moved. All the others leave it out.", "The hull is built from a list of measured and predicted phases of these elements, in the same method. Most of those were relaxed by a learned potential and then loosely by DFT, which in a few left the potential's cell as it was.", "In our tests the cohesive energies of 22 transition metals missed by 0.4 eV per atom on average, and a compound carries its elements' errors in proportion.", "The states at the Fermi level are averaged over about 0.1 eV.", "A label such as Br1 counts that element's sites, in the structure's order.", "The formation energy is relative to fcc Ag, solid Hg and solid Br₂.", "Our list of phases has no other structure of this formula, so none was compared.", "By the formula's charges, there are holes on its Ag, its Hg or its anions, which r²SCAN+rVV10 may spread too far. So the real crystal may have moments or a gap, as most other salts with such holes do in our calculations."], "caution": "Some of these results are doubtful; see the notes after them.", "values": {"formation_energy_eV_per_atom": -0.209, "energy_above_hull_meV_per_atom": 110, "cohesive_energy_eV_per_atom": 1.81, "band_gap_eV": 0.0, "states_at_fermi_level_per_eV_per_atom": 0.3, "unenhanced_sommerfeld_coefficient_mJ_per_K2_per_mol_of_atoms": 0.72, "density_g_per_cm3": 5.17, "volume_Å3_per_atom": 31.61, "magnetic_order": "none", "formation_energy_with_spin_orbit_eV_per_atom": -0.209, "band_gap_with_spin_orbit_eV": 0.0, "states_at_fermi_level_with_spin_orbit_per_eV_per_atom": 0.31, "dimensions_of_bonding": 2, "is_polar": false, "nearest_neighbours_Å": {"Hg–Br": 2.43, "Br–Br": 2.49, "Ag–Br": 2.5}, "neighbours": {"Ag": "6 Br (2 at 2.50, 2 at 2.64 and 2 at 3.08 Å) [AgBr₆ octahedron, uneven bonds, angles 71 to 109°]", "Hg": "4 Br (2 at 2.43 and 2 at 3.36 Å, the nearest two 180° apart) [HgBr₄, flat, with angles of 75, 105 and 180°; 2 more Br at 3.51 Å]", "Br1": "1 Hg at 2.43 Å and 1 Ag at 3.08 Å (Hg–Br–Ag 128°)", "Br2": "1 Ag at 2.50 Å, 1 Br at 2.99 Å (Ag–Br–Br 56°) and 1 Hg at 3.36 Å", "Br3": "2 Br at 2.49 and 2.99 Å and 1 Ag at 2.64 Å"}, "lowest_mixture_of_other_formulas": [{"formula": "HgBr2", "space_group": "Cmc2_1", "share_of_atoms": 0.375, "formation_energy_eV_per_atom": -0.542, "structure_is_from": "the Materials Project"}, {"formula": "Br2", "share_of_atoms": 0.333}, {"formula": "Ag3Br4", "space_group": "C2/m", "share_of_atoms": 0.292, "formation_energy_eV_per_atom": -0.397, "structure_is_by_analogy": true}], "energy_above_that_mixture_meV_per_atom": 110}, "structure": {"cell": {"a": 6.922, "b": 6.275, "c": 7.284, "alpha": 93.78, "beta": 112.18, "gamma": 116.04}, "sites": [["Ag", "1a", 0, 0, 0], ["Hg", "1g", 0, 0.5, 0.5], ["Br", "2i", 0.1654, 0.8928, 0.4221], ["Br", "2i", 0.2673, 0.4398, 0.2152], ["Br", "2i", 0.4437, 0.1449, 0.059]], "relaxed_in": "r²SCAN+rVV10", "before_relaxation": {"source": "a calculated one from the Alexandria database", "space_group": "P-1", "cell": {"a": 6.916, "b": 7.112, "c": 7.351, "alpha": 90.33, "beta": 104.39, "gamma": 109.25}, "sites": [["Ag", "1a", 0, 0, 0], ["Hg", "1g", 0, 0.5, 0.5], ["Br", "2i", 0.1794, 0.8385, 0.4292], ["Br", "2i", 0.1828, 0.3595, 0.143], ["Br", "2i", 0.4203, 0.1219, 0.0422]]}}, "notes_on_the_results": {"notes": ["DFT reaches this structure both by itself and after a learned potential has taken the relaxation's first steps. No distortion of lower symmetry was looked for, except any that an order of spins or orbitals brings, so the crystal may be unstable against one.", "The crystal's relaxation moved far from the starting structure.", "Through its 6 Br, Ag shares corners with 4 Hg. Through its 4 Br, Hg shares corners with 4 Ag.", "The strongest bonds, judged by their lengths, form layers, and the shortest contact between those is Hg–Br at 3.36 Å.", "No lower state came from starting with parallel or opposed spins."]}, "run_times": {"relaxation_and_ground_state": ["The learned potential PET-MAD, first guess at the structure, which DFT may not use (8 atoms): 12 s on 4 vCPUs (Intel Xeon).", "r²SCAN+rVV10 single point, 5 runs (8 atoms): from 10 s to 52 s (both of those: 80 k-points, light settings) on 4 vCPUs (Intel Xeon), summing to 2.0 min.", "r²SCAN+rVV10 single point, 8 runs (spin-polarised, light settings): from 4 s (8 atoms, 80 k-points) to 27 s (16 atoms, 40 k-points) on 16 vCPUs, summing to 1.9 min.", "r²SCAN+rVV10 relaxation, 7 runs (8 atoms): from 12 s (64 k-points, 7 steps) to 66 s (392 k-points, 10 steps) on 16 vCPUs (Intel Xeon), summing to 3.9 min.", "r²SCAN+rVV10 single point with band energies (8 atoms, 210 k-points, bands at 544 k-points): 20 s on 16 vCPUs (Intel Xeon).", "r²SCAN+rVV10 single point with density of states (8 atoms, 80 k-points, 640-point k-mesh for the density of states): 15 s on 16 vCPUs (Intel Xeon).", "r²SCAN+rVV10+SOC single point with density of states (8 atoms, 80 k-points, 640-point k-mesh for the density of states): 21 s on 16 vCPUs (AMD EPYC).", "Together these used 1.9 vCPU-hours."]}}